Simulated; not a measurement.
{"formula": "AlSbO3", "space_group": "P2_12_12_1", "property": "Bader charges", "method": {"name": "r²SCAN+rVV10, with Bader's analysis of the density", "program": "our DFT code", "known_error": "In our tests on over 100 crystals, our DFT code's and VASP's mean charges of an element differed by 0.01 e in the median, and by about 0.3 e at most, in perchlorates, where our DFT code's match a calculation with all the electrons."}, "notes": ["Sites are numbered by element in the order of the structure's list, and are given only where an element's atoms differ by 0.05 e or more.", "A Bader charge is not an oxidation state: in a salt it's usually smaller, and in an alloy it also counts how the atoms share the space.", "Our own script averages the atoms' charges, and gives any maximum of the density on a bond between two like atoms of a non-metal or metalloid to those atoms.", "The values leave out spin–orbit coupling.", "The remaining notes are on the crystal's structure and ground state.", "The gap in r²SCAN+rVV10 is typically 20 to 30% too narrow, by our tests."], "caution": "The crystal's structure or ground state is in some doubt; see the notes after the results.", "structure": {"cell": {"a": 5.025, "b": 5.39, "c": 11.162}, "sites": [["Al", "4a", 0.2439, 0.0819, 0.4885], ["Sb", "4a", 0.2455, 0.4346, 0.191], ["O", "4a", 0.0943, 0.6511, 0.0495], ["O", "4a", 0.1058, 0.9606, 0.8482], ["O", "4a", 0.234, 0.1518, 0.0906]], "relaxed_in": "r²SCAN+rVV10", "starting_structure": "a calculated one from the Materials Project"}, "values": {"mean_charges_e": {"Al": 2.57, "Sb": 1.98, "O": -1.52}, "charges_of_unlike_sites_e": {"O1": -1.6, "O2": -1.47, "O3": -1.48}, "mean_basin_volumes_Å3": {"Al": 3.6, "Sb": 21.3, "O": 16.9}}, "ground_state": {"method": "r²SCAN+rVV10", "program": "our DFT code", "energy_above_hull_meV_per_atom": 117, "magnetic_order": "none"}, "notes_on_the_results": {"notes": ["The remaining notes are on the crystal's structure and ground state.", "The crystal's relaxation began in space group P2_1 with 20 atoms in the primitive cell, and ended within 0.03 Å of the higher symmetry of space group P2_12_12_1.", "Another structure of this formula, one from Alexandria in space group R-3, lies 116 meV per atom below the crystal."]}, "run_times": {"this_property": ["Our DFT code, r²SCAN+rVV10 single point with Bader charges (20 atoms, 128 k-points): 21 s on 16 vCPUs (AMD EPYC)."]}}